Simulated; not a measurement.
{"property": "capture of carriers at a defect's level", "host": "crystalline InGaZnO₄, with Ga and Zn ordered in rows", "formula": "InGaZnO4", "space_group": "P2/m", "defect": "N on a site of O next to Zn on a site of Ga", "symbol": "N_O–Zn_Ga", "level": "(-1/-2)", "lies_on": "site 3 of O's 4 kinds (2 Ga and 2 Zn at a mean 2.03 Å in the crystal)", "series": ["Capture at the levels of N_O–Zn_Ga in crystalline InGaZnO₄, with Ga and Zn ordered in rows", "Capture at the (-1/-2) level of N_O in crystalline InGaZnO₄, with Ga and Zn ordered in rows, alone and with a neighbouring defect", "Capture at the (-1/-2) level of Zn_Ga in crystalline InGaZnO₄, with Ga and Zn ordered in rows, alone and with a neighbouring defect"], "method": "Every value is calculated by DFT, and not measured, in our plane-wave PAW DFT code. Each is under its method's name: the screened hybrid HSE06; DD-r²SCAN, which is r²SCAN with a share of 1/ε∞ = 0.247 of unscreened exact exchange; the middle-range hybrid HISS; or plain r²SCAN, whose gap is too narrow. The cell has 168 sites, on r²SCAN's lattice, with one mean-value k-point and smooth cutoffs centred on 510 eV (HSE06 and HISS) and 540 eV (DD-r²SCAN and r²SCAN). Each charge's start came from a search of many sites, shapes and spins in r²SCAN and HSE06, on an earlier build. HSE06 relaxed those starts. To find two states that a downhill path joins, one charge's structure is then given the other charge and relaxed. Each method relaxed both states at those spins, and followed each along the line through the minima, with closed shells kept unpolarised. Lower electronic states were searched for at both minima's structures, and not at the other points. The points take a looser SCF tolerance than the default, which moved a test's energy by under 0.2 meV. Where the carrier leaves its orbital on the defect, the difference of the two curves is extended as a straight line. Levels have Kumagai and Oba's correction (Phys. Rev. B 89, 195205), and count from that method's own band edges. The ions beyond the cell are added, as a second vibration that a point charge displaces, to the relaxation energies, Huang–Rhys factors, light, barriers and cross-sections. Cross-sections follow Alkauskas, Yan and Van de Walle (Phys. Rev. B 90, 075202), on each method's anharmonic curves. All take HSE06's electron–phonon coupling with the bands within 26 meV of the edge, uncorrected for the cell's charge, and a point charge's Sommerfeld factor at HSE06's harmonic mean mass. That analysis is by our own code. There is no spin–orbit coupling, dispersion term, vibrational entropy or narrowing of the gap by vibrations.", "lab_check": {"result": "This kind missed most of the marks that were set before it was compared with measurements. Only its levels passed. The figures are HSE06's, mostly for Si, Ge and GaN, and no gate oxide or silicon nitride was checked.", "levels": "Passed in HSE06 and DD-r²SCAN, and missed in the other two. 55 of 57 were found, and missed by 0.13 eV on average (10% of the gap), and by up to 0.67. DD-r²SCAN's missed by 0.13, HISS's by 0.18 and r²SCAN's by 0.28. Differences within a host missed by 0.14 eV, which is 90% of their mean size, though those over 0.2 eV had the right sign in 93% of pairs. The only three in oxides (Ga₂O₃ and ZnO) were all about 0.4 eV too shallow (34 to 71% of their depth). HSE06's gaps of GaN and AlN are 8% too narrow, and the other hybrids' 5 to 16% too wide. Oxides' gaps may be further off.", "relaxation_energies": "Missed. 20 were too large by 0.17 eV on average (53% of the measured mean), as an offset and not a factor, and the other hybrids' were larger still. In GaN about 0.07 eV of that comes from how the measured ones are defined. Changes within a host were good to 28%, and those over 0.1 eV had the right sign in 96% of pairs. Ten phonon energies were 37% too low, largely as they leave out the ions beyond the cell.", "light": "Missed. All 16 energies were too low, by 0.45 eV on average (17%; DD-r²SCAN's missed by 12% and HISS's by 11%) and by up to 1.3 in ZnO, though changes over 0.2 eV within a host all had the right sign. Ten widths in GaN were within 11% on average, but their order was unreliable.", "cross_sections": "Missed badly. 30 of 44 got a value. The 16 that release under three times their relaxation energy were off by a median factor of 10, and by up to 10⁵. The other 14 were off by a median factor of about 6,000, and by up to 10¹⁰ or more, nearly all too low, as were all 7 at attractive centres.", "barriers": "Missed. The cross-sections' own had a value for only 11, which missed by 0.02 eV on average, or as much as their size. Of the 16 classical barriers on the curves, 8 were under 0.1 eV, and the rest were 0.12 to 2.3 eV. So a high barrier or a small cross-section here doesn't show that the real capture is slow."}, "known_error": "A random sample, of 69 levels of 25 defects, was repeated in HSE06 in a cell about twice as large, at one k-point. In gaps over 2 eV the levels moved by 0.3% of the gap on average, the relaxation energies by 1.5% of their mean and the barriers by 5% of theirs. In narrower gaps those were 1.3%, 7% and 27%, the last mostly in a few cases. Cross-sections typically moved under twofold, but at worst by over 10⁵ (in Ge). By the later, fuller set of those repeats, about one in nine distances between the minima, and one in seven Huang–Rhys factors, moved by 10% or more. Searching 26 crossings in all coordinates changed their barriers by about 20% of their mean, and lowered 5 by over 0.1 eV. In a small cell, VASP's HSE06 repeated 172 sums of the two relaxation energies to 0.3% of their mean in the wider gaps, and to 0.5% in the narrower. In one more it ended in another electronic state, and was 55% higher. A barrier that rests on an extended curve is rough. Searching 61 defects again, with three times the random moves, found a lower state at 7 of their 183 stable charges (4%).", "definitions": "Q is the mass-weighted distance along the straight line from the higher charge's minimum (x = 0) to the lower's (x = 1). A charge's relaxation energy is its energy at the other's structure above its own minimum. Its phonon energy is from the cell's curvature along Q about that minimum, and its Huang–Rhys factor counts the phonons in its relaxation. A barrier on the curves is the least classical energy at which the two states meet, with the carrier at its band's edge. Tunnelling or a crossing off the line can make a real activation energy far lower, and a repulsive centre's field adds to it. Marcus's is (released − λ)²/4λ, for the mean relaxation energy λ, where the two are within twofold. A capture is inverted if it releases more than the final charge's relaxation energy. Light's energies are vertical ones, between the level and that band's edge. They're given where they lie in the gap and both charges keep the carrier on the defect, and don't show that it glows. A width is at half height, for a Gaussian. It takes one vibration along the line for all those in the cell, and so is narrower than they would give wherever soft and stiff ones both take part. A cross-section is for direct capture by many phonons alone, into one final structure, and is the coefficient over √(3kT/m), with the density-of-states mass. It leaves out capture through excited or hydrogen-like states, other vibrations, Auger capture and light, so a real one can be far larger. The carrier is taken to be in its band, though many oxides trap holes by themselves. A host's atom between the sites, with an empty site beside it, has sometimes just swung aside by about 1 Å, with its bonds whole. A small v is a vacancy.", "notes_with_values_in_HSE06_unless_they_name_another_method": ["Some of these results are doubtful; see the notes after them."], "band_gap_eV": {"HSE06": 3.02, "DD-r²SCAN": 4.08, "HISS": 4.04, "r²SCAN": 1.79}, "level_above_valence_band_eV": {"HSE06": 2.64, "DD-r²SCAN": 3.38, "HISS": 3.33, "r²SCAN": 1.78}, "distance_between_the_minima_u½Å": {"HSE06": 4.83, "DD-r²SCAN": 5.11, "HISS": 5.09, "r²SCAN": 4.39}, "longest_move_of_an_atom_Å": {"HSE06": 0.37, "DD-r²SCAN": 0.36, "HISS": 0.35, "r²SCAN": 0.35}, "part_of_each_relaxation_energy_from_ions_beyond_the_cell_eV": 0.26, "states": [{"charge": -1, "net_spin_μB": 1, "structure_in_HSE06": "One Zn lies on a 5-fold site of Ga, with 1 N at 1.97 Å and 4 O at 1.99 to 2.38 Å. One N lies on a 4-fold site of O, with 1 Ga at 1.88 Å and 3 Zn at 1.94 to 2.42 Å. Those two atoms are 1.97 Å apart.", "relaxation_energy_eV": {"HSE06": 1.08, "DD-r²SCAN": 1.24, "HISS": 1.32, "r²SCAN": 0.83}, "phonon_energy_meV": {"HSE06": 18, "DD-r²SCAN": 19, "HISS": 20, "r²SCAN": 17}, "Huang_Rhys_factor": {"HSE06": 48.0, "DD-r²SCAN": 54.0, "HISS": 58.0, "r²SCAN": 37.0}}, {"charge": -2, "net_spin_μB": 0, "structure_in_HSE06": "One Zn lies on a 5-fold site of Ga, with 1 N at 1.93 Å and 3 O at 2.00 to 2.03 Å. One N lies on a 4-fold site of O, with 1 Ga at 1.84 Å and 3 Zn at 1.91 to 2.00 Å. Those two atoms are 1.93 Å apart.", "relaxation_energy_eV": {"HSE06": 1.23, "DD-r²SCAN": 1.33, "HISS": 1.41, "r²SCAN": 0.98}, "phonon_energy_meV": {"HSE06": 23, "DD-r²SCAN": 22, "HISS": 23, "r²SCAN": 21}, "Huang_Rhys_factor": {"HSE06": 47.0, "DD-r²SCAN": 52.0, "HISS": 53.0, "r²SCAN": 38.0}}], "electron_capture": {"reaction": "N_O–Zn_Ga(-1) + e⁻ → N_O–Zn_Ga(-2)", "centre": "repulsive", "energy_released_eV": {"HSE06": 0.38, "DD-r²SCAN": 0.7, "HISS": 0.71, "r²SCAN": 0.01}, "barrier_on_the_curves_eV": {"DD-r²SCAN": 0.08}, "Marcus's_barrier_eV": {"HSE06": 0.13, "DD-r²SCAN": 0.07, "HISS": 0.08, "r²SCAN": 0.22}, "absorbed_light_that_frees_the_carrier_eV": {"HSE06": 1.45, "DD-r²SCAN": 1.94, "HISS": 2.03, "r²SCAN": 0.84}, "direct_multiphonon_cross_section_at_300_K_cm²": {"HSE06": 2.9e-19, "DD-r²SCAN": 6.4e-18, "HISS": 3.5e-18, "r²SCAN": 6.7e-21}, "its_range_among_the_hybrids_in_decades": 1.3, "in_HSE06": {"coupling_eV_per_u½Å": 0.012, "coupling_taken_at": "N_O–Zn_Ga(-2)", "Sommerfeld_factor_at_300_K": 0.041, "coefficient_at_300_K_cm³_per_s": 6.9e-12, "cross_section_cm²": {"150 K": 2.8e-21, "450 K": 1.9e-18}, "its_activation_energy_near_300_K_eV": 0.14}}, "hole_capture": {"reaction": "N_O–Zn_Ga(-2) + h⁺ → N_O–Zn_Ga(-1)", "centre": "attractive", "energy_released_eV": {"HSE06": 2.64, "DD-r²SCAN": 3.38, "HISS": 3.33, "r²SCAN": 1.78}, "Marcus's_barrier_eV": {"HSE06": 0.48, "DD-r²SCAN": 0.86, "HISS": 0.71, "r²SCAN": 0.21}, "emitted_light_eV": {"HSE06": 1.57, "DD-r²SCAN": 2.14, "HISS": 2.02, "r²SCAN": 0.95}, "its_width_at_0_K_eV": {"HSE06": 0.4, "DD-r²SCAN": 0.42, "HISS": 0.43, "r²SCAN": 0.37}, "doubts_on_the_cross_section": "An attractive centre often captures much faster through its hydrogen-like states.", "direct_multiphonon_cross_section_at_300_K_cm²": {"HSE06": 4.8e-22, "DD-r²SCAN": "under 1e-24", "HISS": "under 1e-24", "r²SCAN": 2.9e-17}, "in_HSE06": {"coupling_eV_per_u½Å": 0.012, "coupling_taken_at": "N_O–Zn_Ga(-1)", "Sommerfeld_factor_at_300_K": 35.0, "coefficient_at_300_K_cm³_per_s": 3.9e-15, "cross_section_cm²": {"150 K": 6.8e-23, "450 K": 4.7e-21}, "its_activation_energy_near_300_K_eV": 0.12}}, "agreement_between_methods": {"the_level_lies": {"in the gap's upper half": "HSE06, DD-r²SCAN, HISS and r²SCAN"}, "the_lower_barrier_on_the_curves_is": {"the electron's": "HSE06, DD-r²SCAN, HISS and r²SCAN"}, "the_electron's_capture_is": {"not inverted": "HSE06, DD-r²SCAN, HISS and r²SCAN"}, "the_hole's_capture_is": {"inverted": "HSE06, DD-r²SCAN, HISS and r²SCAN"}, "range_of_λ_among_the_hybrids_as_percent_of_its_mean": 17}, "atoms_in_HSE06": {"orbital_that_takes_the_carrier": "By Löwdin's projections at x = 0.5 and one k-point, which can make like atoms differ, it has 67% on N1 (mostly p), 6% on Zn3 (mostly d) and 5% on O5 (mostly p), and 1% on the half of the atoms that is furthest from the defect.", "bonds_and_near_distances_that_change_most_Å_from_-1_to_-2": ["In1–O4 3.108 → 2.501", "Zn3–N1 2.419 → 2.001", "Ga1–O5 2.235 → 2.500", "In1–O8 2.268 → 2.404", "Zn3–O7 1.982 → 2.090", "Zn3–O6 2.001 → 2.106"], "columns": "atom | place at x = 0, in Å from the defect's middle | move to x = 1, in Å | moments at x = 0 and 1, in μB | Bader charges likewise", "nearest_atoms": ["Zn1 | 0.84 -0.51 0.10 | -0.08 0.04 0.06 | 0.02 0.00 | 1.31 1.26", "N1 | -0.84 0.51 -0.10 | 0.00 -0.01 -0.23 | 0.73 0.00 | -1.20 -1.60", "Ga1 | -0.82 2.38 0.10 | 0.00 -0.09 0.01 | 0.02 0.00 | 1.91 1.87", "Zn2 | -2.48 -0.51 0.13 | 0.06 0.03 -0.01 | 0.03 0.00 | 1.30 1.27", "O1 | 2.52 0.45 -0.33 | -0.05 -0.04 -0.04 | 0.00 0.00 | -1.33 -1.33", "O2 | 0.89 -2.48 -0.22 | 0.00 0.04 -0.04 | 0.00 0.00 | -1.33 -1.33", "O3 | 0.83 -0.51 2.13 | 0.01 0.00 0.02 | 0.02 0.00 | -1.31 -1.32", "O4 | 0.85 -0.47 -2.29 | 0.08 -0.03 -0.36 | 0.02 0.00 | -1.33 -1.35", "Zn3 | -0.84 0.42 -2.52 | 0.02 0.03 0.19 | 0.04 0.00 | 1.35 1.31", "O5 | -0.79 2.36 -2.14 | 0.01 0.11 -0.24 | 0.04 0.00 | -1.33 -1.35", "O6 | -2.57 -0.56 -2.27 | -0.08 -0.05 -0.09 | 0.01 0.00 | -1.34 -1.35", "O7 | -0.89 0.43 -4.50 | -0.05 0.00 0.08 | 0.00 0.00 | -1.31 -1.29", "In1 | 0.82 -0.52 -5.39 | 0.02 0.01 0.25 | 0.00 0.00 | 1.98 1.98", "O8 | -0.85 -1.48 -6.59 | 0.00 0.01 0.04 | 0.00 0.00 | -1.34 -1.34"]}, "curves_in_HSE06": {"columns": "x | Q in u½Å | the cell's energy in eV above its own minimum, of N_O–Zn_Ga(-1) | of N_O–Zn_Ga(-2). Brackets mark a point that the curve leaves out, as one charge's electrons are changing their state there or before it, and a dash one that wasn't obtained.", "points": ["-1.37 | -6.62 | 2.645 | (4.962)", "-1.06 | -5.13 | 1.440 | (3.658)", "-0.74 | -3.58 | 0.637 | 2.627", "-0.40 | -1.94 | 0.168 | 1.764", "0.00 | 0.00 | 0.000 | 0.966", "0.50 | 2.41 | 0.214 | 0.279", "0.75 | 3.62 | 0.465 | 0.077", "1.00 | 4.83 | 0.814 | 0.000", "1.35 | 6.50 | 1.531 | 0.207", "1.57 | 7.58 | 2.235 | 0.657", "1.78 | 8.60 | 3.233 | 1.469", "1.97 | 9.51 | (4.568) | 2.681"]}, "host_crystal": {"primitive_cell_Å": ["6.6346 0.0248 0.0275", "-1.6479 2.8543 0.0000", "1.6985 0.9806 8.6074"], "supercell_matrix": [[-2, -3, 1], [0, 3, -1], [-1, -3, -1]], "nearest_image_Å": 13.2, "means_over_directions_in_r²SCAN": {"optical_permittivity": 4.05, "static_permittivity": 11.9, "mean_longitudinal_optical_phonon_meV": 70}, "masses_of_one_band_and_valley_in_HSE06": {"electron": {"density_of_states": 0.25, "harmonic_mean": 0.25}, "hole": {"density_of_states": 2.1, "harmonic_mean": 1.7}}}, "notes_on_the_results": {"notes_with_values_in_HSE06_unless_they_name_another_method": ["In the search for starts this pair at -1 and -2 lay above its separated parts at every Fermi level, so there it isn't bound, and would last only while they can't move.", "When the lowest N_O–Zn_Ga(-2) was given a hole, it relaxed to a state 0.63 eV above the lowest N_O–Zn_Ga(-1), which lies on site 3 of O's 4 kinds (2 Ga and 2 Zn at a mean 2.03 Å in the crystal)."]}, "run_times": ["HSE06 relaxation and search for lower electronic states in our DFT code, 4 runs (168 atoms): 25 to 46 s each on one H100.", "HSE06 in our DFT code: both charges' relaxations, the points of both curves, and the searches for lower electronic states (168 atoms): 217 s on one H100.", "HSE06 relaxation of the perfect supercell, and band edges in the primitive cell, in our DFT code (168 atoms): 20 s on one H200.", "HSE06 electron–phonon couplings with the band edges in our DFT code (168 atoms): 158 s on one H100.", "DD-r²SCAN in our DFT code: both charges' relaxations, the points of both curves, and the searches for lower electronic states (168 atoms): 301 s on one H100.", "DD-r²SCAN relaxation of the perfect supercell, and band edges in the primitive cell, in our DFT code (168 atoms): 27 s on one H200.", "HISS in our DFT code: both charges' relaxations, the points of both curves, and the searches for lower electronic states (168 atoms): 352 s on one H100.", "HISS relaxation of the perfect supercell, and band edges in the primitive cell, in our DFT code (168 atoms): 41 s on one H200.", "r²SCAN in our DFT code: both charges' relaxations, the points of both curves, and the searches for lower electronic states (168 atoms): 1,045 s on 32 vCPUs (AMD EPYC 9755).", "r²SCAN relaxation of the perfect supercell, and band edges in the primitive cell, in our DFT code (168 atoms): 18 s on 32 vCPUs (AMD EPYC)."]}